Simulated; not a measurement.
{"material": "amorphous Zr₃₂Ta₂₇Al₂₆Hf₁₅ oxide", "family": "optical oxide films and glasses", "design": {"base": "Zr", "second": "Hf", "second_percent": 15, "third": "Ta", "third_percent": 27, "fourth": "Al", "fourth_percent": 26}, "nominal_atomic_percent": {"Al": 8.65, "Hf": 4.99, "O": 66.72, "Ta": 8.99, "Zr": 10.65}, "method": "The learned potential PET-MAD-S 1.6 cooled 6 melts of about 102 atoms (starting temperature 4200 to 4500 K) at 92 to 99 K/ps, with its pressure corrected to DFT's, to 45% of their starting temperature, and then to 300 K in a few ps. r²SCAN+rVV10 then relaxed each glass's atoms and volume at 0 K. Springs kept the hot anions from pairing. So fast a quench leaves more disorder than a real glass has, and the composition may really crystallise or unmix. VASP then calculated the cells in r²SCAN+rVV10 at one k-point, without spin. A cell counts as relaxed if no force is over 0.15 eV/Å. A learned potential proposes how the ions follow a strain or a field, and directions in which it slides are pinned. That can leave one cell's modulus a fifth too high. The moduli are Voigt's averages, an upper bound. Neighbours are counted within 1.32 times the cation's usual distance to its three nearest anions, and their means are over the cations. The mean bond length averages each kind of bond's median. The formation energy is from the elements' crystals and molecules, whose runs had their own cutoff and k-meshes, with no correction. The electrons' responses are plain r²SCAN's. The spectrum is of independent electrons on a finer mesh, with the empty bands raised by HSE06's shift. Tauc's line is fitted where α is 30,000 to 200,000 per cm, and no gap is given where it ends well below the cells' lowest transitions. The index is at 633 nm, from ε∞ in a finite field, with that spectrum's dispersion.", "check_against_measurements": {"summary": "Against measurements on dense films and bulk glasses of oxides and oxynitrides, this method's mean error, and its root-mean-square error in a change, were: density 1% low and 5% (45 cases); Young's modulus 18% low and 21% (29 cases); index 1% high and 3% (34 cases); dielectric constant κ 3% low and 37% (76 cases); Tauc gap 13% low and 23% (31 cases, and 1 with no value). Over amorphous materials of all sorts, they were 1% high and 2% for 50 bond lengths, and 1% high and 13% for 53 coordination numbers. No formation energy or thermal conductivity was compared.", "properties": {"density": {"bar": "met", "least_change_taken_as_resolved": "12%"}, "Young's modulus": {"bar": "missed, with an error in a change of 21% (23% among films), against a bar of 11% and 64% for predicting no change", "least_change_taken_as_resolved": "26%"}, "refractive index": {"bar": "missed, with an error in a change of 4.1% among films, against a bar of 3.5% and 19% for predicting no change", "least_change_taken_as_resolved": "7%"}, "dielectric constant κ": {"bar": "missed, with an error in a change of 37% (45% among films), against a bar of 15% and 90% for predicting no change", "least_change_taken_as_resolved": "57%"}, "Tauc gap": {"bar": "missed, with an error in a change of 23%, against a bar of 9% and 39% for predicting no change", "least_change_taken_as_resolved": "26%"}, "mean bond length": {"bar": "missed, with an error in a change of 2.7% among films, against a bar of 2% and 22% for predicting no change", "least_change_taken_as_resolved": "4%"}, "mean coordination number": {"bar": "missed, with an error in a change of 13% (15% among films), against a bar of 10% and 69% for predicting no change", "least_change_taken_as_resolved": "17%"}}}, "known_limit": "In the comparison with measurements, five of nine films with much La or Zr had a calculated κ of 1.6 to 1.8 times the measured one, though two of LaLuO₃ had a third too little. So a rise in κ that comes from adding either may not be real.", "density_g_per_cm3": {"mean": 6.496, "standard_error": 0.071, "cells": 6}, "youngs_modulus_gpa": {"mean": 125.978, "standard_error": 2.971, "cells": 5}, "refractive_index": {"mean": 2.063, "standard_error": 0.015, "cells": 4}, "static_dielectric_constant": {"mean": 18.062, "standard_error": 0.471, "cells": 4}, "tauc_gap_ev": {"mean": 4.83, "standard_error": 0.09, "cells": 4}, "mean_coordination": {"mean": 5.842, "standard_error": 0.051, "cells": 6}, "mean_bond_length_angstrom": {"mean": 2.023, "standard_error": 0.003, "cells": 6}, "formation_energy_ev_per_atom": {"mean": -3.362, "standard_error": 0.003, "cells": 6}, "reuss_lower_bound_on_youngs_modulus_gpa": 105.838, "neighbours": {"Al": {"O": {"number": 4.547, "median_distance_angstrom": 1.797}}, "Hf": {"O": {"number": 6.567, "median_distance_angstrom": 2.116}}, "O": {"Al": {"number": 0.592, "median_distance_angstrom": 1.797}, "Hf": {"number": 0.484, "median_distance_angstrom": 2.116}, "Ta": {"number": 0.789, "median_distance_angstrom": 1.979}, "Zr": {"number": 1.049, "median_distance_angstrom": 2.139}}, "Ta": {"O": {"number": 5.836, "median_distance_angstrom": 1.979}}, "Zr": {"O": {"number": 6.569, "median_distance_angstrom": 2.139}}}, "spectrum": {"note": "Near and below the gap it includes the defect states that so fast a quench leaves.", "photon_energy_ev": [3.8, 4.3, 4.8, 5.3, 5.8, 6.3, 6.8, 7.3, 7.8], "epsilon_2": [0.0, 0.0, 0.041, 0.345, 1.198, 2.638, 4.045, 4.694, 4.723]}, "notes_on_the_results": {"remarks": ["Cell 2 gave no elastic constants. They came out unstable, which this method's noise can cause.", "HSE06's highest filled and lowest empty levels at Γ, which may be a defect's, lie 4.86, 4.44, 4.62, 4.53 eV apart in the cells. It puts the six levels on each side of the gap 1.10 eV further apart, on average, than r²SCAN does.", "Tauc's line is fitted to the cells' mean r²SCAN spectrum of independent electrons, raised by that much, where α is 30,000 to 200,000 cm⁻¹. α first reaches 10,000 cm⁻¹ at 4.95 eV and 100,000 cm⁻¹ at 5.70 eV.", "The cells' own indices are 2.024, 2.088, 2.056, 2.082, and those cells' mean density is 6.493 g/cm³."]}, "run_times": ["melt and quench on the learned potential PET-MAD-S 1.6 (with VASP's single points, to correct its pressure), 6 runs (100 to 102 atoms): 3,153 to 6,646 s each on 4 vCPUs (AMD EPYC, Intel Xeon).", "r²SCAN+rVV10 relaxation in VASP, 6 runs (100 to 102 atoms): 329 to 854 s each on 16 vCPUs (AMD EPYC, Intel Xeon).", "r²SCAN response to a field in VASP, 4 runs (100 to 102 atoms): 813 to 2,303 s each on 16 vCPUs (AMD EPYC, Intel Xeon).", "r²SCAN+rVV10 force constants in VASP, 4 runs (100 to 102 atoms): 534 to 738 s each on 16 vCPUs (AMD EPYC).", "r²SCAN+rVV10 elastic constants in VASP, 5 runs (100 to 102 atoms): 676 to 1,462 s each on 16 vCPUs (AMD EPYC, Intel Xeon).", "HSE06 levels in VASP, 4 runs (100 to 102 atoms): 145 to 436 s each on 16 vCPUs (AMD EPYC, Intel Xeon).", "r²SCAN optical spectrum in VASP, 4 runs (100 to 102 atoms): 439 to 769 s each on 16 vCPUs (Intel Xeon).", "r²SCAN+rVV10 elastic constants in VASP, with no result: 1,364 s on 16 vCPUs (AMD EPYC)."]}